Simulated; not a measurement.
{"conductor": "Rh (fcc)", "boundary": "Σ11 (113)[1-10] symmetric tilt boundary", "disorientation_deg": 50.5, "guest": "Cl", "series": ["The resistance that guests add to the Σ11 (113)[1-10] symmetric tilt boundary of Rh (fcc)", "The resistance that Cl adds to conductors' grain boundaries"], "method": "Landauer transmission at zero bias between two semi-infinite perfect crystals, from plane-wave PAW DFT in our DFT code, in r²SCAN, PBEsol and LAK (the meta-GGA of Lebeda, Aschebrock and Kümmel), all on one structure. The junction's potential comes from a slab of 45 atoms, with about 15 Å or more of each crystal, k-points that span 38 Å or more, a Gaussian smearing of 0.1 eV and no search for lower electronic states. The program then solved that slab again with Fermi–Dirac occupations at 300 K, on k-points that it chose for an error of 1% in the resistance (450 inequivalent ones in r²SCAN, where the table of runs counts the first run's). Each crystal's potential comes from a bulk run of its own. The plane waves fade out smoothly around 450 eV in r²SCAN, 390 eV in PBEsol and 570 eV in LAK. The conductance per area, G, is averaged over the electrons' energies at 300 K, with the atoms at rest, and is summed over 1,166 inequivalent k-points in r²SCAN, which the program refined. With G₁ and G₂ the perfect crystals' ballistic conductances, the specific resistance is 1/G − (1/G₁ + 1/G₂)/2, a formula that takes the arriving electrons' directions to be randomised. 1 fΩ m² is 10⁻¹⁵ Ω m². Those sizes and methods are of the cell with 8.35 guests per nm². The clean boundary has the same cutoffs, in its own repeat.", "structure_found_by": "The clean boundary is flat, ordered and at 0 K. 3,020 trials on interatomic potentials, ranked by the learned potential PET-MAD, proposed its forms. r²SCAN relaxed the best in a periodic bicrystal, whose boundaries are about 14 Å apart, and this is the lowest that ended soundly, or the simplest that ties with it. It was then set between two perfect crystals at r²SCAN's lattice, which were held at the offset of that bicrystal's grains, and r²SCAN relaxed the 22 Å between them again, in a slab with about 7 Å or more of each. At 1.19 guests per nm², a learned potential proposed the guest's sites, r²SCAN relaxed 5 of them, and the lowest sound one was taken. Each denser cell starts from that site in a smaller repeat, with no new search, so it needn't be the lowest form at its coverage, and whether it would form wasn't calculated. Every cell was relaxed as a bicrystal with guests at one of its two boundaries, whose grains could part and slide, and then between perfect crystals as the clean one was. The guests are an ordered array, and not a random one. The dilute guest had no moment over 0.1 μB, so no cell has spin.", "tests": "On 15 ordered grain boundaries in 11 conductors, 25 Å of each crystal in the slab changed the resistance by at most 0.5%. Relaxing a region about 10 Å thicker around each of those boundaries changed its resistance by at most 2%. As a second code, SIESTA with TBtrans repeated 200 of our smaller ordered boundaries in PBEsol, on the same structures and by the same formula. Of those, 95 had a guest, and 183 were drawn at random. It gave no result on 2 more. Our DFT code's whole resistance differed from SIESTA's by a median 1.3%, and by at most 20%. In seven null tests, in which the guest was the host's own atom in a shaken supercell, the resistance came within 1.5% of the clean boundary's, and our margin for a real change is twice that. Without the refined run, what the guests add in the main method moved by a median 0.2% of the clean boundary's resistance, and by at most 3%, in 51 cells of 19 cases. A null test at copper's coherent twin was then 3.6% off, so without that run the margin is 7% at a boundary that reflects under a tenth.", "lab_check": "We found no usable measurement of what a known amount of an impurity adds to a boundary's resistance. On elemental metals' clean boundaries this method missed its lab check, as in earlier studies, since real polycrystals resisted up to several times as much.", "the_dilute_site": {"about": "In r²SCAN, PBEsol and RPBE, on r²SCAN's structures, scaled to each method's lattice, at a fixed length and at 0 K. A negative energy favours the boundary over the guest's lowest site in the bulk. In 20 tests, twice the area moved such an energy by about 0.04 eV on average (3 to 6% of the mean size), and by 0.2 eV at most. The lab check above isn't of these energies.", "sort": "in place of Rh", "distance_from_the_boundary's_plane_A": 1.06, "segregation_energy_eV": {"r²SCAN": -0.82, "PBEsol": -0.8, "RPBE": -0.74}}, "by_coverage": [{"guests_per_nm2": 1.19, "guests'_spacing_along_their_rows_and_between_those_A": [8.9, 9.4], "doubts": ["Some of these results are doubtful; see the notes after them."], "results": {"r²SCAN": {"specific_resistance_fOhm_m2": 0.243, "conductance_per_fOhm_m2": 1.5, "perfect_crystal's_ballistic_conductance_per_fOhm_m2": 2.36, "percent_of_channels_reflected": 36.5, "program's_estimate_of_the_k_sum's_error_in_the_conductance_percent": 0.9}, "PBEsol": {"specific_resistance_fOhm_m2": 0.248, "conductance_per_fOhm_m2": 1.484, "perfect_crystal's_ballistic_conductance_per_fOhm_m2": 2.35, "percent_of_channels_reflected": 36.8, "program's_estimate_of_the_k_sum's_error_in_the_conductance_percent": 0.9}, "LAK": {"specific_resistance_fOhm_m2": 0.238, "conductance_per_fOhm_m2": 1.519, "perfect_crystal's_ballistic_conductance_per_fOhm_m2": 2.38, "percent_of_channels_reflected": 36.1, "program's_estimate_of_the_k_sum's_error_in_the_conductance_percent": 0.8}}, "clean_boundary's_specific_resistance_fOhm_m2": {"r²SCAN": 0.194, "PBEsol": 0.201, "LAK": 0.186}, "added_resistance_fOhm_m2": {"r²SCAN": 0.049, "PBEsol": 0.046, "LAK": 0.052}, "added_as_percent_of_the_clean": {"r²SCAN": 25, "PBEsol": 23, "LAK": 28}, "agreement": "All 3 methods with a value have it raise the resistance, by 23% to 28%.", "in_r²SCAN": {"guest's_neighbours_within_1.25_times_its_shortest_bonds_A": {"Rh": [2.34, 2.37, 2.43, 2.53, 2.66, 2.9]}, "widening_over_the_clean_boundary_A": 0.03, "grains'_slide_from_the_start_A": 0.02, "largest_change_in_a_distance_under_3.5_A_from_the_start_A": 0.24, "guest's_Bader_charge_e": -0.41}, "notes_on_the_results": {"doubts": ["In r²SCAN and LAK this cell or the clean one lacks the second, refined self-consistent run, so their difference is less sure."]}}, {"guests_per_nm2": 2.78, "guests'_spacing_along_their_rows_and_between_those_A": [6.0, 6.0], "results": {"r²SCAN": {"specific_resistance_fOhm_m2": 0.327, "conductance_per_fOhm_m2": 1.333, "perfect_crystal's_ballistic_conductance_per_fOhm_m2": 2.36, "percent_of_channels_reflected": 43.6, "program's_estimate_of_the_k_sum's_error_in_the_conductance_percent": 0.8}, "PBEsol": {"specific_resistance_fOhm_m2": 0.33, "conductance_per_fOhm_m2": 1.322, "perfect_crystal's_ballistic_conductance_per_fOhm_m2": 2.34, "percent_of_channels_reflected": 43.6, "program's_estimate_of_the_k_sum's_error_in_the_conductance_percent": 0.9}, "LAK": {"specific_resistance_fOhm_m2": 0.323, "conductance_per_fOhm_m2": 1.347, "perfect_crystal's_ballistic_conductance_per_fOhm_m2": 2.39, "percent_of_channels_reflected": 43.6, "program's_estimate_of_the_k_sum's_error_in_the_conductance_percent": 0.8}}, "clean_boundary's_specific_resistance_fOhm_m2": {"r²SCAN": 0.194, "PBEsol": 0.201, "LAK": 0.186}, "added_resistance_fOhm_m2": {"r²SCAN": 0.133, "PBEsol": 0.129, "LAK": 0.137}, "added_as_percent_of_the_clean": {"r²SCAN": 68, "PBEsol": 64, "LAK": 74}, "agreement": "All 3 methods with a value have it raise the resistance, by 64% to 74%.", "in_r²SCAN": {"guest's_neighbours_within_1.25_times_its_shortest_bonds_A": {"Rh": [2.34, 2.38, 2.39, 2.47, 2.83, 2.88, 2.9]}, "widening_over_the_clean_boundary_A": 0.07, "grains'_slide_from_the_start_A": 0.1, "largest_change_in_a_distance_under_3.5_A_from_the_start_A": 0.35, "guest's_Bader_charge_e": -0.41}}, {"guests_per_nm2": 8.35, "guests'_spacing_along_their_rows_and_between_those_A": [2.7, 4.5], "results": {"r²SCAN": {"specific_resistance_fOhm_m2": 0.559, "conductance_per_fOhm_m2": 1.017, "perfect_crystal's_ballistic_conductance_per_fOhm_m2": 2.36, "percent_of_channels_reflected": 56.9, "program's_estimate_of_the_k_sum's_error_in_the_conductance_percent": 0.8}, "PBEsol": {"specific_resistance_fOhm_m2": 0.551, "conductance_per_fOhm_m2": 1.023, "perfect_crystal's_ballistic_conductance_per_fOhm_m2": 2.35, "percent_of_channels_reflected": 56.4, "program's_estimate_of_the_k_sum's_error_in_the_conductance_percent": 0.8}, "LAK": {"specific_resistance_fOhm_m2": 0.568, "conductance_per_fOhm_m2": 1.012, "perfect_crystal's_ballistic_conductance_per_fOhm_m2": 2.38, "percent_of_channels_reflected": 57.5, "program's_estimate_of_the_k_sum's_error_in_the_conductance_percent": 0.7}}, "clean_boundary's_specific_resistance_fOhm_m2": {"r²SCAN": 0.194, "PBEsol": 0.201, "LAK": 0.186}, "added_resistance_fOhm_m2": {"r²SCAN": 0.365, "PBEsol": 0.35, "LAK": 0.382}, "added_as_percent_of_the_clean": {"r²SCAN": 188, "PBEsol": 174, "LAK": 205}, "agreement": "All 3 methods with a value have it raise the resistance, by 174% to 205%.", "in_r²SCAN": {"guest's_neighbours_within_1.25_times_its_shortest_bonds_A": {"Rh": [2.32, 2.48, 2.49, 2.49], "Cl": [2.69, 2.69]}, "widening_over_the_clean_boundary_A": 0.25, "grains'_slide_from_the_start_A": 0.03, "largest_change_in_a_distance_under_3.5_A_from_the_start_A": 0.16, "guest's_Bader_charge_e": -0.41}}], "the_boundary": {"about": "In r²SCAN, for the clean boundary in the periodic bicrystal. A bond joins atoms within 3.24 Å. An atom is disturbed if its neighbours lie, as a root mean square, over a tenth of the shortest bond from their places in either grain.", "lattice_constants_A": [3.801, 3.801, 3.801], "energy_J_m2": 0.515, "excess_volume_A3_per_A2": 0.12, "repeat's_area_A2": 12.0, "the_boundary's_plane_is": "a mirror", "disturbed_atoms_per_nm2": 25.0, "net_bonds_missing_per_nm2": 8.3, "shortest_distances_A": {"bicrystal": {"Rh–Rh": 2.53}, "bulk": {"Rh–Rh": 2.69}}}, "structure_at_8.35_guests_per_nm2": {"guest's_place_among_the_atoms_between_counted_from_0": 8, "repeat_in_the_plane_A": [[2.6874, 0.0, 0.0], [1.3437, 4.4566, 0.0]], "lower_crystal": {"fills_the_heights_below_A": 2.909, "vectors_A": [[-2.6874, 0.0, 0.0], [1.3437, -4.4566, 0.0], [1.3437, -2.0257, 1.1459]], "atoms_A": [["Rh", 1.34, -0.004, 6.92]]}, "atoms_between_A": [["Rh", 1.34, 1.62, 3.49], ["Rh", 1.34, 4.056, 4.627], ["Rh", 2.684, 2.026, 5.786], ["Rh", 1.34, 0.0, 6.927], ["Rh", 1.34, 2.437, 8.038], ["Rh", 2.683, 0.413, 9.233], ["Rh", 2.683, 2.81, 10.298], ["Rh", 1.34, 0.888, 11.52], ["Cl", 1.339, 3.78, 12.916], ["Rh", 2.683, 1.281, 14.171], ["Rh", 1.34, 3.239, 15.34], ["Rh", 1.34, 0.852, 16.457], ["Rh", 2.683, 2.878, 17.614], ["Rh", 2.683, 0.439, 18.745], ["Rh", 1.34, 2.468, 19.892], ["Rh", 1.34, 0.04, 21.04], ["Rh", 2.683, 2.064, 22.185], ["Rh", 1.339, 4.085, 23.336], ["Rh", 1.339, 1.653, 24.478]], "upper_crystal": {"fills_the_heights_above_A": 25.058, "vectors_A": [[2.6874, 0.0, 0.0], [-1.3437, 4.4566, 0.0], [-1.3437, 2.0257, 1.1459]], "atoms_A": [["Rh", 1.339, 0.034, 21.047]]}}, "run_times": ["r²SCAN relaxation between two leads, in our DFT code, 2 runs (31 atoms): 23 to 68 s each on 16 vCPUs (AMD EPYC).", "r²SCAN relaxation of a bicrystal and its third vector, in our DFT code, 2 runs (168 atoms): 12 to 22 s each on one H200.", "r²SCAN relaxation between two leads, in our DFT code, 2 runs (93 to 217 atoms): 21 to 40 s each on one H200.", "transmission in our DFT code, with no result as it passed its time limit, 2 runs: 7,204 s each on one H200.", "r²SCAN transmission in our DFT code, in which at least one calculation stopped for want of memory: 971 s on 32 vCPUs (AMD EPYC).", "r²SCAN transmission in our DFT code, 3 runs (45 to 315 atoms): 67 to 4,246 s each on one H200.", "PBEsol transmission in our DFT code, 2 runs (135 to 315 atoms): 413 to 4,788 s each on one H200.", "LAK transmission in our DFT code, in which at least one calculation stopped for want of memory: 200 s on 32 vCPUs (AMD EPYC).", "LAK transmission in our DFT code, 2 runs (135 to 315 atoms): 584 to 2,821 s each on one H200.", "PBEsol transmission in our DFT code, 2 runs (45 atoms): 414 to 955 s each on 32 vCPUs (AMD EPYC).", "LAK transmission in our DFT code, 2 runs (45 atoms): 806 to 7,437 s each on 32 vCPUs (AMD EPYC).", "r²SCAN relaxation of a bicrystal and its third vector, in our DFT code, 4 runs (24 to 72 atoms): 20 to 141 s each on 16 vCPUs (AMD EPYC).", "r²SCAN transmission in our DFT code (45 atoms): 2,846 s on 32 vCPUs (AMD EPYC)."]}